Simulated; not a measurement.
{"what": "Decomposition of CH3N(CH3)CHO in the gas", "formula": "C3H7NO", "about": "The first step by which one uncharged molecule falls into two, in the gas, which competes with atomic layer deposition. Routes of several steps, chains of radicals, reactions between molecules and those on surfaces weren't searched, and any of them can be far faster. The molecule is a precursor, a co-reactant or a possible by-product of a cycle that deposits a conductor, and may never have been made. Formulas show which atoms are joined, and no multiple bonds.", "method": {"program": "The DFT code, in Gaussian basis sets, with all electrons and scalar relativity (X2C), but for the values that are marked as in plane waves.", "search": "The learned potential OrbMol-v2 searched each species' shapes, conformers and spins. It also ranked the breaking of every bond outside a ring, and the usual eliminations, in which an atom or group moves through a ring of up to six to another that then leaves. It sought the saddles of up to six with low products. DFT followed the loss of each ligand from a metal, and what the potential found likeliest of the rest. Retro-ene steps, those that break two bonds of a ring, and most within one alkyl group weren't searched.", "structures": "The lowest few forms of each low spin, and the saddles, were relaxed in PBE0-D3(BJ), which also gave the harmonic vibrations. That used x2c-TZVPPall on C and H, and the energies' basis on other atoms.", "energies": "Single points on those structures, each with a search for lower electronic states, in x2c-TZVPPall (quadruple zeta from K on) with added diffuse functions, and with no counterpoise correction. Open shells are unrestricted, and so is a singlet where that lowers it. Each species has the spin that is lowest in ωB97M-V, which is the main method, and a saddle has the molecule's. ωB97M(2) is a double hybrid, which can fail badly for a partly filled d shell.", "CCSD(T)": "On restricted Hartree–Fock orbitals, in x2c-TZVPPall, plus MP2's change on going to x2c-QZVPPall with added diffuse functions. Hf to Hg instead have cc-pwCVTZ-PP and cc-pwCVQZ-PP, with core potentials. The valence is correlated, with any shells just under it. It isn't extrapolated to a complete basis.", "plane_waves": "Four functionals that are used on metals' surfaces are shown for comparison, and enter no rate. They are PAW single points on the same structures and spins, with 10 Å or more between periodic images, and cutoffs centred on 510 or 570 eV. RPBE has no dispersion, and optB88-vdW is close kin to rev-vdW-DF2, so their agreement shows little.", "thermal_terms": "An ideal gas of rigid rotors with unscaled harmonic vibrations, in one conformer. The entropy of modes under about 100 cm⁻¹ is damped by Grimme's formula. All the methods share these terms, and the spin–orbit shift.", "charges_and_bond_orders": "Intrinsic charges come from the DFT code's own form of intrinsic atomic orbitals, and bond orders are Wiberg–Mayer indices in similar orbitals.", "rates": "A channel with a saddle has transition-state theory's rate, with no tunnelling. One without is a rough ceiling, as no path was calculated: the equilibrium constant, times the rate at which its products would rejoin at every collision of hard spheres 5 Å across. That ceiling and kT/h cap every channel. A barrier to rejoining, a change of spin or the need to line up can make the real rate lower by powers of ten. Each is then slowed to 100 Pa of N2 by Lindemann and Hinshelwood's formula, with strong collisions and harmonic states. They're forward rates alone, and an error of 10 kJ/mol changes one 8-fold at 300 °C. The shared entropies' error can be tenfold too, and isn't in the spread."}, "check_against_measurements": "A check on 9 measured activation energies (of β-hydride elimination from alkyls of B, Al and Ga, and of the decay of SiH4, Si2H6 and GeH4) missed its marks, as only 5 gave a saddle in PBE0. With ωB97M-V added for such saddles, 9 of the same cases give one, and ωB97M-V is off by a mean of 10 kJ/mol (6.3%), and most on Si2H6, whose saddle lies under its products. Its changes between like molecules are 83% off, and too few are clear for a verdict. On 36 measured main-group bond enthalpies (nearly all to H, halogens or alkyls, and none of them to Ga or In), ωB97M-V is off by a mean of 10 kJ/mol (3.1%), and passes the marks that were set beforehand. Those had too few cases like this molecule's fastest channel to check it. Against 5 measured rates of silanes' and aluminium alkyls' eliminations at high pressure, the rates were off by a mean factor of 18.1 in ωB97M-V, 19.8 in PBE0-D3(BJ) and 86.0 in r²SCAN-D4. As free-energy barriers, in ωB97M-V, 8 differences between them of over 0.2 eV (0.68 on average) were 29% off, and 100% had the right sign. So ωB97M-V missed our pass mark (tenfold, with differences under 50% off and 85% right in sign). No transition metal's rate was checked, nor the slowing at low pressure.", "searched": {"starts_of_the_molecule": 24, "channels_ranked_by_the_learned_potential": 6, "saddles_sought": 1, "saddles_that_it_found": 1}, "doubts": ["A molecule with a ring or a multiple bond often falls apart fastest by a shift of hydrogen, a retro-ene step or its ring's opening, which the total lacks."], "channels": [{"reaction": "CH3N(CH3)CHO → HN(CH3)2 + CO", "how": "H and N join and leave the same C", "products_less_the_molecule": {"enthalpy_at_298_K_kJ_per_mol": {"ωB97M-V": 68.2, "PBE0-D3(BJ)": 107.5, "r²SCAN-D4": 106.8, "ωB97M(2)": 65.8, "CCSD(T)": 60.2}, "agreement": "They agree on its sign, and span 47 kJ/mol, or 69% of ωB97M-V's.", "the_same_in_plane_waves": {"rev-vdW-DF2": 105.9, "r²SCAN+rVV10": 108.7, "optB88-vdW": 99.7, "RPBE": 75.8}, "PBE0-D3(BJ)_entropy_at_298_K_and_1_bar_J_per_mol_K": 152}, "saddle": {"notes": "It's the lowest of 16 tries with the learned potential, refined in PBE0-D3(BJ). It was followed downhill to both sides in PBE0-D3(BJ).", "over_the_molecule": {"enthalpy_at_298_K_kJ_per_mol": {"ωB97M-V": 336.0, "PBE0-D3(BJ)": 339.1, "r²SCAN-D4": 324.0, "ωB97M(2)": 336.8, "CCSD(T)": 331.9}, "agreement": "They agree on its sign, and span 15 kJ/mol, or 4% of ωB97M-V's.", "the_same_in_plane_waves": {"rev-vdW-DF2": 309.0, "r²SCAN+rVV10": 324.0, "optB88-vdW": 311.6, "RPBE": 302.8}, "PBE0-D3(BJ)_entropy_at_298_K_and_1_bar_J_per_mol_K": 13}, "in_PBE0-D3(BJ)": {"imaginary_wavenumber_cm⁻¹": 1862, "breaking": [{"bond": "C–H", "length_Å": 1.258, "PBE0_order": 0.54}, {"bond": "C–N", "length_Å": 1.683, "PBE0_order": 0.85}], "forming": [{"bond": "N–H", "length_Å": 1.329, "PBE0_order": 0.32}], "atoms_Å": "C 0.000 0.000 0.000; H -0.838 -0.286 0.645; H 0.354 -0.883 -0.539; H -0.369 0.729 -0.728; N 1.031 0.571 0.827; C 2.224 1.058 0.186; H 1.979 1.813 -0.567; H 2.860 1.530 0.938; H 2.775 0.249 -0.302; C 0.512 1.207 2.296; H 0.835 0.023 2.022; O 0.950 2.247 2.620"}}, "forward_rate_at_300_°C": {"log10_per_s_in_100_Pa_of_N2": {"ωB97M-V": -16.8, "PBE0-D3(BJ)": -17.1, "r²SCAN-D4": -15.7, "ωB97M(2)": -16.9, "CCSD(T)": -16.5}, "in_ωB97M-V": {"at_high_pressure": {"log10_per_s": -16.8, "Arrhenius_energy_kJ_per_mol": 342, "log10_of_the_prefactor_per_s": 14.3}, "log10_of_the_share_of_10_Pa_of_this_reactant_that_this_step_alone_would_split_at_equilibrium": 0.0}}}, {"reaction": "CH3N(CH3)CHO → CH3N(CH2)CHO + H", "how": "a covalent bond breaks", "products_less_the_molecule": {"enthalpy_at_298_K_kJ_per_mol": {"ωB97M-V": 388.3, "PBE0-D3(BJ)": 375.2, "r²SCAN-D4": 368.7, "ωB97M(2)": 392.3, "CCSD(T)": 391.4}, "agreement": "They agree on its sign, and span 24 kJ/mol, or 6% of ωB97M-V's.", "the_same_in_plane_waves": {"rev-vdW-DF2": 379.7, "r²SCAN+rVV10": 368.6, "optB88-vdW": 376.6, "RPBE": 359.2}, "PBE0-D3(BJ)_entropy_at_298_K_and_1_bar_J_per_mol_K": 116}, "ceiling_on_the_forward_rate_at_300_°C": {"log10_per_s_in_100_Pa_of_N2": {"ωB97M-V": -18.6, "PBE0-D3(BJ)": -17.4, "r²SCAN-D4": -16.8, "ωB97M(2)": -18.9, "CCSD(T)": -18.8}, "in_ωB97M-V": {"at_high_pressure": {"log10_per_s": -18.6, "Arrhenius_energy_kJ_per_mol": 392, "log10_of_the_prefactor_per_s": 17.2}, "log10_of_the_share_of_10_Pa_of_this_reactant_that_this_step_alone_would_split_at_equilibrium": -12.5}}}, {"reaction": "CH3N(CH3)CHO → CH3N(CH3)CO + H", "how": "a covalent bond breaks", "products_less_the_molecule": {"enthalpy_at_298_K_kJ_per_mol": {"ωB97M-V": 393.3, "PBE0-D3(BJ)": 381.5, "r²SCAN-D4": 378.7, "ωB97M(2)": 393.8, "CCSD(T)": 394.2}, "agreement": "They agree on its sign, and span 15 kJ/mol, or 4% of ωB97M-V's.", "the_same_in_plane_waves": {"rev-vdW-DF2": 387.6, "r²SCAN+rVV10": 378.6, "optB88-vdW": 384.0, "RPBE": 364.3}, "PBE0-D3(BJ)_entropy_at_298_K_and_1_bar_J_per_mol_K": 120}, "ceiling_on_the_forward_rate_at_300_°C": {"log10_per_s_in_100_Pa_of_N2": {"ωB97M-V": -18.9, "PBE0-D3(BJ)": -17.8, "r²SCAN-D4": -17.5, "ωB97M(2)": -18.9, "CCSD(T)": -19.0}, "in_ωB97M-V": {"at_high_pressure": {"log10_per_s": -18.9, "Arrhenius_energy_kJ_per_mol": 395, "log10_of_the_prefactor_per_s": 17.1}, "log10_of_the_share_of_10_Pa_of_this_reactant_that_this_step_alone_would_split_at_equilibrium": -12.7}}}], "these_channels_together": {"conditions": "10 Pa of the vapour in 100 Pa of N2. In ωB97M-V at 300 °C the fastest is CH3N(CH3)CHO → HN(CH3)2 + CO, which has the rate of its saddle. It's for single molecules, with no oligomer counted.", "fastest_of_them_at_300_°C": "the same in every method", "log10_of_the_forward_rate_per_s": {"100 °C": {"ωB97M-V": -33.5, "PBE0-D3(BJ)": -33.9, "r²SCAN-D4": -31.8, "ωB97M(2)": -33.6, "CCSD(T)": -32.9}, "200 °C": {"ωB97M-V": -23.4, "PBE0-D3(BJ)": -23.7, "r²SCAN-D4": -22.1, "ωB97M(2)": -23.5, "CCSD(T)": -23.0}, "300 °C": {"ωB97M-V": -16.8, "PBE0-D3(BJ)": -16.9, "r²SCAN-D4": -15.7, "ωB97M(2)": -16.9, "CCSD(T)": -16.5}, "400 °C": {"ωB97M-V": -12.2, "PBE0-D3(BJ)": -11.9, "r²SCAN-D4": -11.1, "ωB97M(2)": -12.2, "CCSD(T)": -11.9}}, "spread_across_methods_in_powers_of_ten": {"100 °C": 2.1, "200 °C": 1.6, "300 °C": 1.2, "400 °C": 1.1}, "°C_at_which_the_forward_rate_reaches_0.01_per_s": {"ωB97M-V": 775, "PBE0-D3(BJ)": 745, "r²SCAN-D4": 725, "ωB97M(2)": 780, "CCSD(T)": 775}, "°C_at_which_CH3N(CH3)CHO → HN(CH3)2 + CO_alone_would_split_1%_of_10_Pa_of_its_reactant_at_equilibrium": {"ωB97M-V": "under 25", "PBE0-D3(BJ)": 80, "r²SCAN-D4": 75, "ωB97M(2)": "under 25", "CCSD(T)": "under 25"}}, "species": [{"species": "CH3N(CH3)CHO", "spin_in_ωB97M-V": "singlet", "in_PBE0-D3(BJ)": {"bond_lengths_Å": {"C–H": [1.09, 1.1], "C–N": [1.35, 1.44], "C–O": [1.21]}, "dipole_moment_D": 4.06, "highest_filled_level_eV": -7.15, "orbital_gap_eV": 6.83, "zero_point_energy_kJ_per_mol": 269.3, "entropy_at_298_K_J_per_mol_K": 317, "atoms_Å": "C 0.000 0.000 0.000; H 0.321 -0.819 0.644; H 0.044 -0.340 -1.039; H -1.041 0.238 0.237; N 0.850 1.138 0.207; C 0.583 2.327 -0.559; H -0.424 2.701 -0.353; H 1.314 3.083 -0.281; H 0.662 2.121 -1.631; C 1.872 1.110 1.091; H 1.949 0.132 1.600; O 2.632 2.024 1.323"}}, {"species": "CH3N(CH2)CHO", "spin_in_ωB97M-V": "doublet", "in_PBE0-D3(BJ)": {"bond_lengths_Å": {"C–H": [1.08, 1.09, 1.1], "C–N": [1.36, 1.37, 1.45], "C–O": [1.21]}, "atoms_Å": "C 0.000 0.000 0.000; H -0.965 0.437 -0.191; H 0.196 -0.704 0.791; N 1.032 0.369 -0.809; C 2.344 -0.194 -0.586; H 2.703 0.056 0.414; H 3.039 0.211 -1.319; H 2.318 -1.281 -0.690; C 0.836 1.266 -1.830; H 1.762 1.462 -2.394; O -0.226 1.783 -2.087"}}, {"species": "H", "spin_in_ωB97M-V": "doublet"}, {"species": "CH3N(CH3)CO", "spin_in_ωB97M-V": "doublet", "in_PBE0-D3(BJ)": {"bond_lengths_Å": {"C–H": [1.09], "C–N": [1.33, 1.44, 1.45], "C–O": [1.19]}, "atoms_Å": "C 0.000 0.000 0.000; H -0.166 0.901 -0.596; H 1.076 -0.184 0.063; H -0.398 0.152 1.000; N -0.672 -1.135 -0.603; C -0.286 -1.509 -1.941; H 0.775 -1.770 -1.979; H -0.875 -2.369 -2.252; H -0.464 -0.685 -2.638; C -1.613 -1.810 0.049; O -2.065 -1.658 1.143"}}, {"species": "HN(CH3)2", "spin_in_ωB97M-V": "singlet", "in_PBE0-D3(BJ)": {"bond_lengths_Å": {"C–H": [1.09, 1.1], "C–N": [1.45], "N–H": [1.01]}, "atoms_Å": "C 0.000 0.000 0.000; H -0.868 -0.658 0.091; H -0.229 0.743 -0.765; H 0.844 -0.614 -0.354; N 0.241 0.653 1.266; H 0.952 1.363 1.157; C 0.626 -0.271 2.308; H 1.496 -0.897 2.051; H -0.209 -0.944 2.522; H 0.853 0.274 3.225"}}, {"species": "CO", "spin_in_ωB97M-V": "singlet", "in_PBE0-D3(BJ)": {"bond_lengths_Å": {"C–O": [1.12]}, "atoms_Å": "C 0.000 0.000 0.000; O -1.112 0.001 -0.160"}}], "relaxed_again_in_plane_waves": {"method": "From the same search, relaxed in rev-vdW-DF2 with the spin held, and with vibrations by finite differences. Its entropy is harmonic, at 1 bar, with softer modes raised to 50 cm⁻¹.", "species": [{"species": "CH3N(CH3)CHO", "in_rev-vdW-DF2": {"spin": "singlet", "entropy_at_298_K_J_per_mol_K": 320, "wavenumbers_cm⁻¹_(imaginary_as_negative)": "115 172 232 311 331 385 643 855 960 1046 1063 1090 1137 1243 1364 1378 1386 1416 1426 1448 1452 1491 1700 2833 2918 2928 2961 2973 3026 3056"}}]}, "run_times": ["search over shapes, conformers and spins, with the learned potential OrbMol-v2, 5 runs (2 to 12 atoms): 9 to 29 s each on 4 vCPUs (AMD EPYC, Intel Xeon).", "rev-vdW-DF2 relaxations and vibrations in plane waves, in the DFT code (12 atoms): 645 s on 8 vCPUs (Intel Xeon).", "single points in four functionals in plane waves, in the DFT code, 8 runs (1 to 12 atoms): 57 to 128 s each on 8 vCPUs (AMD EPYC, Intel Xeon).", "PBE0-D3(BJ) relaxations and vibrations, in the DFT code, 6 runs (1 to 12 atoms): 3 to 54 s each on 4 vCPUs (AMD EPYC, Intel Xeon).", "single points in four functionals, with PBE0's charges and bond orders, in the DFT code, 7 runs (1 to 12 atoms): 4 to 42 s each on 4 vCPUs (AMD EPYC, Intel Xeon).", "survey of the ways to fall apart, with the learned potential OrbMol-v2 (12 atoms): 27 s on 4 vCPUs (Intel Xeon).", "CCSD(T) in a triple-zeta basis, and MP2 in a quadruple-zeta one, in the DFT code, 5 runs (10 to 12 atoms): 8 to 277 s each on 8 vCPUs (AMD EPYC, Intel Xeon).", "CCSD(T) in a triple-zeta basis, and MP2 in a quadruple-zeta one, in the DFT code, 2 runs (1 to 2 atoms): 2 to 4 s each on 4 vCPUs (AMD EPYC).", "search for a saddle point, with the learned potential OrbMol-v2 (12 atoms): 93 s on 4 vCPUs (Intel Xeon).", "PBE0-D3(BJ) saddle search and vibrations, in the DFT code (12 atoms): 89 s on 4 vCPUs (Intel Xeon)."]}